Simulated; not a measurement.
{"formula": "BiCu3S3", "space_group": "P2_12_12_1", "property": "the optical frequencies, with the atoms that move in each", "method": {"name": "lattice dynamics at Γ, starting from the crystal as relaxed in revTPSS", "program": "VASP 6.6.1", "run_in": "revTPSS", "as_run": ["VASP calculated the vibrations at Γ from displacements in revTPSS, for the relaxed crystal."], "in_general": "The harmonic frequencies at the zone centre of the primitive cell are calculated in the ground state's own method and magnetic order, for a metal or an insulator. They leave out the longitudinal shift, anharmonicity and the rest of the zone, so they can't show that a crystal is stable. Against 15 or more crystals' measurements, r²SCAN's and HSE06's highest frequency was typically 2 or 3% off, more if soft. Our DFT code gives the force constants, or VASP the forces on displaced atoms, from which our own scripts take them. The scripts impose the crystal's symmetry and the acoustic sum rule, and find the modes."}, "notes": ["VASP calculated the vibrations at Γ from displacements in revTPSS, for the relaxed crystal."], "values": {"lowest_optical_vibration_at_Γ_in_cm⁻¹": 25, "highest_vibration_at_Γ_without_the_longitudinal_shift_in_cm⁻¹": 353}, "structure": {"cell": {"a": 6.269, "b": 7.448, "c": 10.545}, "sites": [["Bi", "4a", 0.1185, 0.1465, 0.2583], ["Cu", "4a", -0.0062, 0.5536, 0.5441], ["Cu", "4a", 0.0084, 0.2153, 0.6123], ["Cu", "4a", 0.0991, 0.3858, 0.9184], ["S", "4a", 0.1207, 0.8137, 0.4255], ["S", "4a", 0.1274, 0.8197, 0.0736], ["S", "4a", 0.1506, 0.5399, 0.7383]], "relaxed_in": "revTPSS", "starting_structure": "a measured one from the Crystallography Open Database"}, "notes_on_the_results": {"notes": ["Optical vibrations at Γ in cm⁻¹, each with the element that has the largest share of its kinetic energy: 25 (62% Bi), 29 (72% Bi), 31 (74% Cu), 33 (67% Cu), 37 (53% Cu), 38 (90% Cu), 41 (76% Cu), 42 (79% Bi), 45 (73% Bi), 47 (76% Bi), 49 (54% Bi), 49 (79% Cu), 51 (67% Cu), 55 (87% Cu), 58 (57% Cu), 65 (82% Cu), 67 (97% Cu), 69 (77% Cu), 69 (69% Cu), 73 (62% Cu), 75 (64% Bi), 76 (78% Cu), 79 (62% Cu), 79 (51% Bi), 83 (71% Cu), 89 (45% Cu), 91 (69% Cu), 93 (58% Cu), 98 (74% Cu), 99 (70% Cu), 101 (76% Cu), 107 (71% Cu), 108 (86% Cu), 108 (71% Cu), 117 (89% Cu), 126 (74% Cu), 130 (62% Cu), 131 (73% Cu), 133 (72% Cu), 135 (70% Cu), 137 (74% Cu), 145 (62% Cu), 145 (62% Cu), 147 (85% Cu), 151 (79% Cu), 173 (80% S), 185 (67% S), 199 (82% S), 200 (84% S), 206 (88% S), 212 (72% S), 218 (83% S), 221 (87% S), 223 (74% S), 229 (68% S), 230 (70% S), 236 (85% S), 237 (70% S), 239 (80% S), 240 (70% S), 243 (86% S), 246 (78% S), 254 (72% S), 256 (90% S), 263 (84% S), 265 (92% S), 267 (85% S), 285 (94% S), 294 (91% S), 306 (82% S), 310 (88% S), 319 (82% S), 319 (87% S), 319 (87% S), 322 (84% S), 334 (94% S), 335 (96% S), 341 (76% S), 345 (76% S), 347 (76% S), 353 (76% S). In a polar crystal these are the transverse frequencies.", "Each element's frequency in cm⁻¹, if one of its atoms moved in every primitive cell, all in step, with the other atoms held, as a root mean square over sites and directions: Bi 76, Cu 139 and S 250. The root mean square of all the frequencies at Γ, with the three acoustic ones as zero, is 189 cm⁻¹."]}, "run_times": {"this_calculation": ["VASP, revTPSS forces in one displaced cell for Γ phonons, 42 runs (28 atoms, 90 k-points): 16 to 45 min each on 16 vCPUs, summing to 19 h."]}}